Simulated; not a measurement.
{"formula": "Nb4SiC3", "space_group": "P6_3/mmc", "property": "orbital make-up of the electronic states", "method": {"name": "r²SCAN, with Löwdin's projections of the states", "program": "our DFT code", "known_error": "In our tests on 61 crystals, our DFT code and VASP agreed within 0.05 eV on a centre and 1 point on a share nine times in ten, but another choice of orbitals often changes a share by 10 to 60% of itself, and typically moves a centre by 0.1 eV, or by 0.3 for an early metal's d and 0.7 for a metal's p."}, "notes": ["Our DFT code projects the states on free atoms' orbitals, made orthogonal by Löwdin's method, and our own script averages over energy, so counts and shares are approximate.", "A shell's centre is the mean energy of the middle 80% of its filled states, over all its element's atoms, and its marks are the means around their 10% and 90% points. Its count includes its share of the bonds, so a formally empty shell has one too.", "Energies are from the Fermi level, and states are counted down to −17 eV. A shell may have gaps between its marks, so its centre is a mean and needn't be a level. Weight in a distant band can pull a mark far out, and the centre too.", "Densities of states are of both spins, and are converged to about 5%, except beside narrow peaks and in dips. Those at the Fermi level are averaged over about 0.1 eV, so beside a steep edge they take in its tail.", "The rest of the states lies in shells that aren't named, such as most elements' outer s, or in no orbital, as between the atoms. Most metals' empty p shells aren't projected on, so their neighbours' counts and shares take in part of that weight."], "structure": {"cell": {"a": 3.191, "c": 22.826}, "sites": [["Nb", "4e", 0, 0, 0.1653], ["Nb", "4f", "1/3", "2/3", 0.058], ["Si", "2c", "1/3", "2/3", 0.25], ["C", "2a", 0, 0, 0], ["C", "4f", "1/3", "2/3", 0.6135]], "relaxed_in": "r²SCAN", "starting_structure": "a calculated one from the Materials Project"}, "values": {"filled_shells": {"Nb 4d": {"electrons_per_atom": 4.0, "centre_eV": null, "lower_mark_eV": null, "upper_mark_eV": -0.9}, "Si 3p": {"electrons_per_atom": 2.7, "centre_eV": -3.54, "lower_mark_eV": -6.9, "upper_mark_eV": -1.2}, "C 2p": {"electrons_per_atom": 3.2, "centre_eV": -4.67, "lower_mark_eV": -6.3, "upper_mark_eV": -2.4}}, "states_at_the_fermi_level_per_eV_per_atom": 0.45, "mean_states_per_eV_per_atom_in_ranges_from_the_fermi_level": {"−1.5 to 0 eV": 0.32, "−0.3 to 0 eV": 0.39, "0 to 0.3 eV": 0.5, "0 to 1.5 eV": 0.52}, "shares_at_the_fermi_level_percent": {"Nb 4d": 65, "Si 3p": 16, "C 2p": 15, "the rest": 5}, "states_at_the_fermi_level_per_eV_per_atom_of_its_element": {"Nb 4d": 0.58, "Si 3p": 0.56, "C 2p": 0.18}}, "ground_state": {"method": "r²SCAN", "program": "our DFT code", "energy_above_hull_meV_per_atom": 55, "magnetic_order": "none"}, "notes_on_the_results": {"notes": ["Part of Nb 4d lies far down, among the s bands, which pull its lower mark down to −9.3 eV, and can pull its centre too, which comes out at −4.09 eV, so neither is given as a value.", "Within 1.5 eV of the Fermi level the density of states, per eV and atom and averaged over about 0.1 eV, is highest (0.74) at +1.35 eV. Within 1.5 eV of the Fermi level it is lowest (0.10) at −0.75 eV."]}, "run_times": {"this_property": ["Our DFT code, r²SCAN single point with density of states (16 atoms, 507 k-points, 1,728-point k-mesh for the density of states): 19 s on 16 vCPUs (AMD EPYC)."]}}